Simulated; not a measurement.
{"formula": "SrMgRuGa2", "space_group": "P4/mmm", "property": "Bader charges", "method": {"name": "r²SCAN, with Bader's analysis of the density", "program": "our DFT code", "known_error": "In our tests on over 100 crystals, our DFT code's and VASP's mean charges of an element differed by 0.01 e in the median, and by about 0.3 e at most, in perchlorates, where our DFT code's match a calculation with all the electrons."}, "notes": ["A Bader charge is not an oxidation state: in a salt it's usually smaller, and in an alloy it also counts how the atoms share the space.", "Our own script averages the atoms' charges, and gives any maximum of the density on a bond between two like atoms of a non-metal or metalloid to those atoms.", "Electrons between the atoms, as in an electride, count as an atom's unless the density has a maximum there."], "values": {"mean_charges_e": {"Sr": 1.35, "Mg": 1.32, "Ru": -2.18, "Ga": -0.25}, "mean_basin_volumes_Å3": {"Sr": 21.4, "Mg": 9.5, "Ru": 33.7, "Ga": 24.8}}, "structure": {"cell": {"a": 4.812, "c": 4.931}, "sites": [["Sr", "1a", 0, 0, 0], ["Mg", "1c", 0.5, 0.5, 0], ["Ru", "1d", 0.5, 0.5, 0.5], ["Ga", "2e", 0, 0.5, 0.5]], "relaxed_in": "r²SCAN", "starting_structure": "a calculated one from the Alexandria database"}, "ground_state": {"method": "r²SCAN", "program": "our DFT code", "energy_above_hull_meV_per_atom": 30, "magnetic_order": "none"}, "run_times": {"this_property": ["Our DFT code, r²SCAN single point with Bader charges (5 atoms, 700 k-points): 14 s on 4 vCPUs (AMD EPYC)."]}}